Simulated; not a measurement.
{"formula": "C8H10CoN4O6S2", "space_group": "P-1", "property": "electronic permittivity and Born charges", "method": {"name": "HSE06 perturbation theory, with the ions held, on the structure from r²SCAN+rVV10, in its magnetic order", "program": "dft", "known_error": "In our tests of HSE06 on 15 magnetic insulators, beside four in which it gave no value or didn't finish, the electronic permittivity was typically 6% from the measured one, and no crystal's mean error was much over 10%, except in two compounds of Eu, whose values were 20 and 51% too high, but no tested crystal was molecular or hydrogen-bonded or was made of layers or chains."}, "notes": ["The indices and the reflectance, at normal incidence, hold well below the gap and above the vibrations, and the polarisability is by Clausius and Mossotti's relation. A single permittivity is a mean over directions, and the single index and the reflectance follow from the mean electronic permittivity. The principal indices are listed lowest first, and the birefringence is their spread.", "Tensors have x along a and y in the plane of a and b, and a Born tensor is that of the atom at its site's listed position, with a row for each direction of the field. An element's sites are numbered in the structure's order.", "The structure's stability wasn't tested in HSE06.", "The remaining notes are on the crystal's structure and ground state.", "Without a U, the gap in r²SCAN+rVV10 of a compound with moments on an open d shell can be several times too narrow.", "r²SCAN+rVV10 can choose the wrong magnetic order, or give one to a crystal that really has none."], "caution": "The crystal's structure or ground state is in some doubt; see the notes after the results.", "values": {"electronic_permittivity": 3.26, "refractive_index": 1.8, "principal_refractive_indices": [1.543, 1.877, 1.966], "birefringence": 0.424, "reflectance_below_the_gap": 0.082, "electronic_polarisability_Å3_per_formula_unit": 30.8, "electronic_permittivity_tensor": [[3.3, -0.42, -0.2], [-0.42, 2.96, -0.56], [-0.2, -0.56, 3.51]], "born_charges_e": [{"site": "Co", "mean": 2.39, "tensor": [[2.38, -0.07, -0.46], [-0.37, 2.25, -0.07], [0.4, -0.27, 2.54]]}, {"site": "C1", "mean": 2.03, "tensor": [[2.87, -1.31, -0.6], [-1.07, 1.52, -0.33], [-1.12, -0.18, 1.71]]}, {"site": "C2", "mean": -1.14, "tensor": [[-1.82, 0.86, 0.03], [0.81, -1.1, -0.08], [0.15, -0.05, -0.51]]}, {"site": "C3", "mean": 1.6, "tensor": [[1.01, -0.22, -0.41], [-0.1, 1.18, -1.19], [-0.69, -1.24, 2.61]]}, {"site": "C4", "mean": 1.99, "tensor": [[2.57, -1.17, -0.02], [-1.35, 1.77, -0.68], [0.08, -0.98, 1.61]]}, {"site": "O1", "mean": -1.85, "tensor": [[-2.78, 1.17, 0.71], [1.11, -1.26, -0.1], [0.92, -0.22, -1.53]]}, {"site": "O2", "mean": -1.27, "tensor": [[-0.98, -0.21, -0.13], [-0.19, -1.38, 0.44], [-0.1, 0.2, -1.46]]}, {"site": "O3", "mean": -1.9, "tensor": [[-2.41, 1.07, -0.49], [1.07, -1.88, 0.64], [-0.36, 0.6, -1.42]]}, {"site": "N1", "mean": -1.35, "tensor": [[-1.39, 0.41, 0.47], [0.06, -0.82, 0.6], [1.07, 0.43, -1.85]]}, {"site": "N2", "mean": -1.36, "tensor": [[-1.08, 0.33, 0.1], [0.6, -1.25, 0.78], [-0.17, 1.15, -1.75]]}, {"site": "H1", "mean": 0.71, "tensor": [[0.87, -0.75, 0.58], [-0.49, 0.89, -0.39], [0.21, -0.22, 0.37]]}, {"site": "H2", "mean": 0.21, "tensor": [[0.13, 0.02, -0.01], [0.04, 0.23, 0.06], [0.01, 0.12, 0.29]]}, {"site": "H3", "mean": 0.74, "tensor": [[0.37, -0.04, -0.08], [0.26, 0.84, -0.76], [-0.29, -0.49, 1.02]]}, {"site": "H4", "mean": 0.64, "tensor": [[0.62, 0.21, 0.48], [-0.06, 0.38, 0.07], [0.3, 0.24, 0.92]]}, {"site": "H5", "mean": 0.71, "tensor": [[1.37, -0.34, -0.41], [-0.55, 0.47, 0.3], [-0.19, 0.09, 0.28]]}, {"site": "S", "mean": -0.94, "tensor": [[-0.54, 0.01, 0.01], [0.05, -0.71, 0.66], [-0.02, 0.69, -1.55]]}]}, "structure": {"cell": {"a": 6.889, "b": 6.9, "c": 7.219, "alpha": 91.38, "beta": 103.83, "gamma": 114.4}, "sites": [["Co", "1a", 0, 0, 0], ["C", "2i", 0.1071, 0.7993, 0.6533], ["C", "2i", 0.1831, 0.6519, 0.7285], ["C", "2i", 0.2617, 0.8003, 0.3849], ["C", "2i", 0.3112, 0.591, 0.6391], ["O", "2i", -0.0005, 0.8788, 0.7242], ["O", "2i", 0.2424, 0.2843, 0.9875], ["O", "2i", 0.4009, 0.4678, 0.702], ["N", "2i", 0.1486, 0.8643, 0.4808], ["N", "2i", 0.346, 0.6689, 0.4693], ["H", "2i", 0.089, 0.9688, 0.4151], ["H", "2i", 0.1531, 0.5937, 0.861], ["H", "2i", 0.2966, 0.3362, 0.8747], ["H", "2i", 0.362, 0.3648, 0.1031], ["H", "2i", 0.4388, 0.6198, 0.4032], ["S", "2i", 0.2997, 0.8821, 0.1728]], "relaxed_in": "r²SCAN+rVV10", "starting_structure": "a measured one from the Crystallography Open Database"}, "ground_state": {"method": "r²SCAN+rVV10", "program": "dft", "energy_above_hull_meV_per_atom": 133, "magnetic_order": "ferromagnetic", "kind_of_order_is_decided_in_this_method": false}, "notes_on_the_results": {"notes": ["The remaining notes are on the crystal's structure and ground state.", "The magnetic order is undecided, since the lowest states are too close to rank with confidence.", "The gap depends on the order: in r²SCAN+rVV10 and on the same k-points, another state, with opposed spins and no net moment, has a gap that is 0.06 eV wider."]}, "run_times": {"this_property": ["HSE06 single point (31 atoms, 18 k-points, spin-polarised): 52 s on 16 vCPUs (Intel Xeon).", "HSE06 DFPT permittivity and Born charges with their ground state (31 atoms, 18 k-points, further k-points of its own for the field's response, spin-polarised): 5.0 min on 32 vCPUs (Intel Xeon).", "Together these used 2.9 vCPU-hours."]}}